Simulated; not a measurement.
{"formula": "Y2MgCu16", "space_group": "R3m", "property": "relaxed structure and formation energy", "method": {"name": "r²SCAN", "program": "dft", "known_error": "On alloys and other crystals with few anions or none in our tests, it missed measured formation enthalpies by 0.05 eV per atom and volumes by 1.5% on average. Its competing phases and elements may have used any of our builds. Put on one zero, their energies agreed within 0.13 meV per atom in nine of ten, but about one magnetic run in fifty ended in another state."}, "notes": ["A learned potential took the relaxation's first steps, and DFT finished it. No distortion of lower symmetry was looked for, except any that an order of spins or orbitals brings, so the crystal may be unstable against one.", "The hull is built from a list of measured and predicted phases of these elements, in the same method. Most of those were relaxed by a learned potential and then loosely by DFT, which in a few left the potential's cell as it was.", "In our tests the cohesive energies of 22 transition metals missed by 0.4 eV per atom on average, and a compound carries its elements' errors in proportion.", "The states at the Fermi level are averaged over about 0.1 eV.", "A label such as Y1 counts that element's sites, in the structure's order.", "The formation energy is relative to hcp Y (ferromagnetic in r²SCAN, unlike the real metal; the moments lower that metal by about 40 meV per Y atom), hcp Mg and fcc Cu.", "Our list of phases has no other structure of this formula, so none was compared."], "structure": {"cell": {"a": 8.503, "c": 12.481}, "sites": [["Y", "3a", 0, 0, 0], ["Y", "3a", 0, 0, 0.3058], ["Mg", "3a", 0, 0, 0.5664], ["Cu", "3a", 0, 0, 0.7657], ["Cu", "9b", 0.1652, 0.8348, 0.1468], ["Cu", "9b", 0.1662, 0.8338, 0.8368], ["Cu", "9b", 0.1686, 0.8314, 0.4923], ["Cu", "18c", -0.0001, 0.2995, 0.6599]], "relaxed_in": "r²SCAN", "before_relaxation": {"source": "a calculated one from the Alexandria database", "space_group": "R3m", "cell": {"a": 8.602, "c": 12.634}, "sites": [["Y", "3a", 0, 0, 0], ["Y", "3a", 0, 0, 0.3065], ["Mg", "3a", 0, 0, 0.5659], ["Cu", "3a", 0, 0, 0.7661], ["Cu", "9b", 0.1646, 0.8354, 0.1467], ["Cu", "9b", 0.1665, 0.8335, 0.8376], ["Cu", "9b", 0.1682, 0.8318, 0.4924], ["Cu", "18c", 0, 0.3, 0.6599]]}}, "values": {"formation_energy_eV_per_atom": -0.127, "energy_above_hull_meV_per_atom": 18, "cohesive_energy_eV_per_atom": 3.93, "band_gap_eV": 0.0, "states_at_fermi_level_per_eV_per_atom": 0.45, "unenhanced_sommerfeld_coefficient_mJ_per_K2_per_mol_of_atoms": 1.05, "density_g_per_cm3": 7.77, "volume_Å3_per_atom": 13.71, "magnetic_order": "none", "dimensions_of_bonding": 3, "is_polar": true, "nearest_neighbours_Å": {"Cu–Cu": 2.44, "Mg–Cu": 2.49, "Y–Cu": 2.92}, "neighbours": {"Y1": "19 Cu at 2.92 to 3.26 Å", "Y2": "18 Cu at 2.99 to 3.40 Å and 1 Mg at 3.25 Å", "Mg": "13 Cu at 2.49 to 2.80 Å and 1 Y at 3.25 Å", "Cu1": "1 Mg at 2.49 Å, 12 Cu (3 at 2.54, 3 at 2.60 and 6 at 2.87 Å) and 1 Y at 2.92 Å", "Cu2": "8 Cu at 2.46 to 2.59 Å, 1 Mg at 2.70 Å and 3 Y (1 at 3.05, 1 at 3.14 and 1 at 3.30 Å) [distorted icosahedron]", "Cu3": "9 Cu at 2.44 to 2.60 Å and 3 Y (1 at 2.99, 1 at 3.18 and 1 at 3.25 Å) [distorted icosahedron]", "Cu4": "9 Cu at 2.44 to 2.54 Å, 1 Mg at 2.65 Å and 2 Y at 3.26 and 3.40 Å [icosahedron]", "Cu5": "9 Cu at 2.44 to 2.87 Å, 1 Mg at 2.80 Å and 2 Y at 2.99 and 3.00 Å"}, "shortest_distances_of_other_pairs_Å": {"Y–Y": 3.82}, "lowest_mixture_of_other_formulas": [{"formula": "YCu5", "space_group": "P6/mmm", "share_of_atoms": 0.474, "formation_energy_eV_per_atom": -0.194, "structure_is_from": "the Materials Project"}, {"formula": "YMg2Cu9", "space_group": "P6_3/mmc", "share_of_atoms": 0.316, "formation_energy_eV_per_atom": -0.168, "structure_is_from": "the Materials Project"}, {"formula": "Cu", "share_of_atoms": 0.21}], "energy_above_that_mixture_meV_per_atom": 18}, "notes_on_the_results": {"notes": ["The relaxed crystal is itself among the listed phases, one from Alexandria.", "No lower state came from starting with parallel spins."]}, "run_times": {"relaxation_and_ground_state": ["The learned potential PET-MAD, first guess at the structure, which DFT may not use (19 atoms): 12 s on 4 vCPUs (AMD EPYC).", "r²SCAN single point, 4 runs (19 atoms): from 26 s (50 k-points, spin-polarised) to 2.3 min (112 k-points, spin-polarised, light settings) on 4 vCPUs, summing to 4.3 min.", "r²SCAN single point (19 atoms, 400 k-points): 33 s on 16 vCPUs (Intel Xeon).", "r²SCAN relaxation (19 atoms, 175 k-points, 4 steps): 15 s on 16 vCPUs (AMD EPYC).", "r²SCAN single point with band energies (19 atoms, 175 k-points, bands at 110 k-points): 23 s on 16 vCPUs (AMD EPYC).", "Together these used 37 vCPU-minutes."]}}